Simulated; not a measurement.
{"formula": "Ca3Cu4Sb4", "space_group": "P-3m1", "property": "Mössbauer parameters", "of": {"nucleus": "121Sb"}, "method": {"name": "r²SCAN", "program": "dft", "known_error": "In our tests its isomer shifts missed 16 measured ones by 0.5 mm/s on average, and its quadrupole couplings missed 83 measured ones of various elements, three of them Sb's, by 10% in the median."}, "notes": ["The parameters are for atoms at rest. Velocities are for the γ ray of 37.13 keV. The coupling is eQVzz, for the ground level's tabulated quadrupole moment Q of −543 mb (Stone, IAEA, INDC(NDS)-0833, 2021). A site's number counts its element's sites in the structure's order.", "The isomer shift is against InSb, from the density at the nucleus by a straight line that is fitted to the measured shifts of 16 sites. In our tests that line put InSb itself at +0.47 mm/s, and not at zero. How well it ranks similar crystals hasn't been tested.", "Spin–orbit coupling is left out, which can move the gradients at and beside Sb. In our tests it moved some heavy elements' by next to nothing, and Bi's in Bi₂Se₃ by over half."], "values": {"sites": {"Sb1": {"isomer_shift_mm_per_s": 1.02, "quadrupole_coupling_mm_per_s": -3.27, "Vzz_1e21_V_per_m2": 7.47, "asymmetry": 0, "Vzz_axis": "along c (towards a neighbouring Cu)"}, "Sb2": {"isomer_shift_mm_per_s": 2.06, "quadrupole_coupling_mm_per_s": 2.89, "Vzz_1e21_V_per_m2": -6.6, "asymmetry": 0, "Vzz_axis": "along c"}}, "mean_isomer_shift_mm_per_s": 1.54}, "structure": {"cell": {"a": 4.395, "c": 15.3}, "sites": [["Ca", "1a", 0, 0, 0], ["Ca", "2c", 0, 0, 0.2739], ["Cu", "2d", "1/3", "2/3", 0.1455], ["Cu", "2d", "1/3", "2/3", 0.5723], ["Sb", "2d", "1/3", "2/3", 0.4003], ["Sb", "2d", "1/3", "2/3", 0.8648]], "relaxed_in": "r²SCAN", "starting_structure": "a calculated one from the Open Quantum Materials Database"}, "ground_state": {"method": "r²SCAN", "program": "dft", "energy_above_hull_meV_per_atom": 50, "magnetic_order": "none"}, "notes_on_the_results": {"notes": ["By Löwdin's projections, Sb1's valence shell holds 1.66 s and 4.05 p electrons, of which the p orbital along the axis of Vzz holds 1.33 electrons, and the two across it 1.36 each on average; Sb2's valence shell holds 1.57 s and 4.26 p electrons, of which the p orbital along the axis of Vzz holds 1.50 electrons, and the two across it 1.38 each on average. These counts move charge from anions to cations, so they compare only between sites with like neighbours, and to about 0.03 electron. In our tests an imbalance of under 0.2 electron followed the gradient poorly. In a few test crystals an s electron was worth about −19 mm/s of shift, and a p electron +1."]}, "run_times": {"this_property": ["r²SCAN single point with electric field gradients (11 atoms, 972 k-points): 16 s on 16 vCPUs (AMD EPYC).", "r²SCAN single point with electric field gradients (11 atoms, 450 k-points): 37 s on 4 vCPUs (AMD EPYC).", "r²SCAN single point (11 atoms, 450 k-points): 58 s on 4 vCPUs (AMD EPYC).", "Together these used 11 vCPU-minutes."]}}